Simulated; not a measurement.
{"material": "amorphous Ta₅₁Si₁₉Al₁₅Ti₁₅ oxide", "family": "optical oxide films and glasses", "design": {"base": "Ta", "second": "Al", "second_percent": 15, "third": "Ti", "third_percent": 15, "fourth": "Si", "fourth_percent": 19}, "nominal_atomic_percent": {"Al": 4.72, "O": 68.55, "Si": 5.97, "Ta": 16.04, "Ti": 4.72}, "method": "One cell of this glass, which learned potentials quenched from the melt and DFT then relaxed. One cell's values scatter about the glass's. Springs kept the hot anions from pairing. So fast a quench leaves more disorder than a real glass has, and the composition may really crystallise or unmix. VASP then calculated the cells in r²SCAN+rVV10 at one k-point, without spin. A learned potential proposes how the ions follow a strain or a field, and directions in which it slides are pinned. That can leave one cell's modulus a fifth too high. The moduli are Voigt's averages, an upper bound. Neighbours are counted within 1.32 times the cation's usual distance to its three nearest anions, and their means are over the cations. The mean bond length averages each kind of bond's median. The formation energy is from the elements' crystals and molecules, with no correction. The electrons' responses are plain r²SCAN's. The spectrum is of independent electrons on a finer mesh, with the empty bands raised by HSE06's shift. Tauc's line is fitted where α is 30,000 to 200,000 per cm, and no gap is given where it ends well below the cells' lowest transitions. The index is at 633 nm, from ε∞ in a finite field, with that spectrum's dispersion.", "check_against_measurements": {"summary": "Against measurements on dense films and bulk glasses of oxides and oxynitrides, this method's mean error, and its root-mean-square error in a change, were: density 1% low and 5% (45 cases); Young's modulus 18% low and 21% (29 cases); index 1% high and 3% (34 cases); dielectric constant κ 3% low and 37% (76 cases); Tauc gap 13% low and 23% (31 cases, and 1 with no value). Over amorphous materials of all sorts, they were 1% high and 2% for 50 bond lengths, and 1% high and 13% for 53 coordination numbers. No formation energy or thermal conductivity was compared.", "properties": {"density": {"bar": "met", "least_change_taken_as_resolved": "12%"}, "Young's modulus": {"bar": "missed, with an error in a change of 21% (23% among films), against a bar of 11% and 64% for predicting no change", "least_change_taken_as_resolved": "26%"}, "refractive index": {"bar": "missed, with an error in a change of 4.1% among films, against a bar of 3.5% and 19% for predicting no change", "least_change_taken_as_resolved": "7%"}, "dielectric constant κ": {"bar": "missed, with an error in a change of 37% (45% among films), against a bar of 15% and 90% for predicting no change", "least_change_taken_as_resolved": "57%"}, "Tauc gap": {"bar": "missed, with an error in a change of 23%, against a bar of 9% and 39% for predicting no change", "least_change_taken_as_resolved": "26%"}, "mean bond length": {"bar": "missed, with an error in a change of 2.7% among films, against a bar of 2% and 22% for predicting no change", "least_change_taken_as_resolved": "4%"}, "mean coordination number": {"bar": "missed, with an error in a change of 13% (15% among films), against a bar of 10% and 69% for predicting no change", "least_change_taken_as_resolved": "17%"}}}, "atoms_in_the_cell": {"Al": 5, "O": 67, "Si": 6, "Ta": 15, "Ti": 5}, "density_g_per_cm3": 5.766, "youngs_modulus_gpa": 92.622, "mean_coordination": 4.968, "mean_bond_length_angstrom": 1.861, "formation_energy_ev_per_atom": -3.07, "bulk_modulus_gpa": 63.327, "shear_modulus_gpa": 36.865, "failures": [], "structure_from_the_learned_potential": {"cubic_cell_side_angstrom": 10.856, "positions_angstrom": {"Al": [[8.147, 0.206, 3.195], [9.071, 5.823, 3.215], [10.062, 8.377, 3.915], [3.455, 5.763, 1.461], [6.793, 7.5, 4.311]], "O": [[6.005, 8.401, 2.978], [4.642, 1.531, 10.395], [8.493, 7.34, 4.009], [9.749, 3.914, 2.246], [7.803, 0.623, 6.178], [1.805, 2.9, 7.117], [1.358, 8.661, 7.915], [6.367, 8.61, 5.581], [2.665, 10.237, 0.396], [2.349, 0.338, 5.915], [10.672, 0.248, 6.56], [10.028, 6.936, 8.475], [0.263, 3.973, 10.122], [9.921, 2.819, 5.832], [5.104, 10.187, 1.174], [8.84, 4.167, 8.201], [7.335, 2.407, 1.552], [9.227, 1.56, 3.333], [0.77, 9.455, 3.991], [0.937, 1.583, 3.779], [0.928, 4.245, 4.2], [3.587, 5.018, 3.053], [6.66, 1.171, 3.74], [6.08, 3.829, 9.383], [1.658, 6.656, 5.593], [9.969, 6.513, 0.285], [3.694, 4.761, 6.126], [1.518, 5.8, 8.348], [4.723, 2.019, 2.119], [5.787, 6.094, 4.635], [3.843, 8.972, 4.405], [0.187, 10.175, 10.419], [3.221, 10.793, 2.793], [4.088, 8.527, 6.905], [6.699, 10.604, 9.807], [8.898, 4.517, 4.369], [10.13, 8.693, 2.079], [7.83, 10.272, 1.667], [5.589, 1.563, 7.663], [7.562, 5.872, 9.444], [3.475, 3.715, 9.096], [7.138, 3.266, 6.124], [8.493, 8.443, 10.464], [9.709, 1.935, 0.597], [6.385, 7.682, 0.483], [10.27, 8.328, 5.852], [4.731, 2.655, 5.054], [7.904, 6.181, 6.672], [8.377, 4.266, 0.101], [1.934, 5.552, 0.564], [8.593, 9.119, 7.666], [10.466, 5.525, 6.152], [7.875, 2.332, 9.469], [3.53, 7.504, 1.803], [7.847, 5.951, 1.984], [6.147, 3.842, 3.351], [10.738, 6.55, 3.607], [2.311, 0.257, 8.622], [4.494, 5.893, 8.578], [3.626, 8.533, 9.621], [5.073, 10.81, 5.72], [6.377, 8.041, 8.514], [8.93, 9.891, 4.3], [0.121, 1.569, 8.77], [4.611, 5.113, 0.325], [2.025, 1.931, 0.589], [1.089, 7.841, 10.418]], "Si": [[0.597, 5.684, 4.81], [8.758, 3.128, 1.213], [6.175, 2.396, 2.701], [4.675, 4.674, 9.656], [7.775, 4.061, 9.435], [4.879, 9.21, 5.675]], "Ta": [[10.326, 2.91, 3.985], [6.043, 1.572, 5.786], [1.996, 9.537, 9.607], [0.67, 5.87, 10.162], [4.341, 8.963, 2.531], [10.264, 8.599, 0.296], [8.699, 4.26, 6.309], [3.618, 0.922, 0.989], [1.866, 0.019, 4.165], [8.088, 7.3, 8.102], [4.716, 4.615, 4.452], [0.398, 2.159, 10.441], [9.124, 10.191, 6.223], [6.231, 1.476, 9.369], [0.486, 7.292, 7.029]], "Ti": [[2.706, 4.399, 7.572], [6.798, 9.489, 0.457], [7.848, 6.586, 0.364], [1.344, 1.138, 7.308], [4.64, 7.712, 8.404]]}}, "structure_relaxed_by_dft": {"cubic_cell_side_angstrom": 10.763, "positions_angstrom": {"Al": [[8.112, 0.194, 3.093], [9.067, 5.699, 3.095], [10.022, 8.264, 3.888], [3.368, 5.702, 1.487], [6.792, 7.446, 4.194]], "O": [[5.971, 8.391, 2.908], [4.542, 1.494, 10.299], [8.481, 7.226, 3.91], [9.721, 3.93, 2.205], [7.703, 0.631, 6.131], [1.727, 2.94, 7.0], [1.366, 8.697, 7.863], [6.408, 8.569, 5.485], [2.574, 10.088, 0.551], [2.332, 0.263, 6.095], [10.557, 0.201, 6.37], [9.993, 6.834, 8.439], [0.343, 3.766, 10.014], [9.856, 2.746, 5.782], [5.064, 10.134, 1.124], [8.814, 4.137, 8.133], [7.296, 2.411, 1.502], [9.202, 1.544, 3.202], [0.836, 9.303, 4.012], [0.998, 1.49, 3.887], [1.003, 4.167, 4.181], [3.502, 4.989, 3.089], [6.629, 1.151, 3.671], [6.012, 3.771, 9.338], [1.72, 6.598, 5.574], [9.861, 6.466, 0.312], [3.759, 4.745, 6.157], [1.535, 5.794, 8.314], [4.68, 2.08, 2.085], [5.744, 6.098, 4.576], [3.794, 8.882, 4.362], [0.05, 10.323, 10.405], [3.261, 10.761, 2.859], [4.104, 8.306, 6.781], [6.605, 10.481, 9.661], [8.876, 4.452, 4.32], [10.08, 8.605, 2.08], [7.844, 10.166, 1.553], [5.446, 1.574, 7.572], [7.465, 5.798, 9.328], [3.424, 3.671, 9.024], [7.044, 3.271, 6.073], [8.387, 8.317, 10.302], [9.666, 1.891, 0.555], [6.28, 7.587, 0.418], [10.166, 8.206, 5.817], [4.633, 2.619, 4.957], [7.874, 6.14, 6.586], [8.355, 4.232, 0.073], [1.866, 5.551, 0.561], [8.587, 9.057, 7.664], [10.449, 5.449, 6.123], [7.802, 2.278, 9.351], [3.486, 7.438, 1.749], [7.721, 5.857, 1.975], [6.147, 3.834, 3.351], [10.724, 6.459, 3.562], [1.911, 0.573, 8.893], [4.445, 5.899, 8.666], [3.7, 8.798, 9.441], [5.011, 10.693, 5.662], [6.349, 8.016, 8.388], [8.856, 9.78, 4.21], [10.519, 1.701, 8.449], [4.545, 4.971, 0.428], [1.95, 1.904, 0.605], [1.019, 7.914, 10.338]], "Si": [[0.667, 5.613, 4.778], [8.753, 3.086, 1.182], [6.148, 2.401, 2.659], [4.611, 4.606, 9.647], [7.718, 3.99, 9.335], [4.881, 9.088, 5.598]], "Ta": [[10.31, 2.848, 3.953], [5.968, 1.563, 5.715], [1.968, 9.502, 9.601], [0.56, 5.63, 10.069], [4.275, 8.917, 2.465], [10.122, 8.621, 0.298], [8.643, 4.234, 6.244], [3.531, 0.965, 1.037], [1.948, 10.699, 4.299], [8.057, 7.236, 8.048], [4.696, 4.592, 4.431], [0.37, 1.764, 10.179], [8.992, 10.069, 6.136], [6.124, 1.464, 9.266], [0.547, 7.242, 7.003]], "Ti": [[2.669, 4.379, 7.521], [6.708, 9.394, 0.407], [7.756, 6.479, 0.358], [1.16, 1.225, 7.245], [4.627, 7.684, 8.365]]}}, "run_times": ["melt and quench on the learned potential PET-MAD-S 1.6, 6 runs (98 to 102 atoms): 7,458 to 9,304 s each on 4 vCPUs (AMD EPYC).", "r²SCAN+rVV10 relaxation in VASP, 6 runs (98 to 102 atoms): 329 to 2,568 s each on 16 vCPUs (AMD EPYC, Intel Xeon).", "r²SCAN response to a field in VASP, 4 runs (99 to 101 atoms): 1,607 to 2,361 s each on 16 vCPUs (AMD EPYC).", "r²SCAN+rVV10 force constants in VASP, 4 runs (99 to 101 atoms): 674 to 778 s each on 16 vCPUs (AMD EPYC, Intel Xeon).", "r²SCAN+rVV10 elastic constants in VASP, 6 runs (98 to 102 atoms): 933 to 1,051 s each on 16 vCPUs (Intel Xeon).", "HSE06 levels in VASP, 4 runs (99 to 101 atoms): 206 to 267 s each on 16 vCPUs (AMD EPYC, Intel Xeon).", "r²SCAN optical spectrum in VASP, 4 runs (99 to 101 atoms): 534 to 780 s each on 16 vCPUs (AMD EPYC, Intel Xeon).", "r²SCAN response to a field in VASP (again, by damped steps, as the Born charges had missed their sum rule) (99 atoms): 1,825 s on 16 vCPUs (Intel Xeon)."]}